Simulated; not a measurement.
{"formula": "Li2MgBr4", "space_group": "Cmmm", "property": "point defect", "of": {"defect": "Al on Mg's site"}, "method": {"name": "HSE06 supercell at one k-point, with the atoms held where r²SCAN left them after a search in PBEsol, and corrected for its size", "program": "VASP 6.6.1, with our DFT code for the band gap and the permittivities, and pydefect 0.10.1 for the correction"}, "notes": ["Charges from +1 to −1 were calculated, in a supercell of 56 atoms whose images lie 11.0 Å apart. There, at one mean-value k-point, away from Γ, VASP relaxed eleven defect structures with PBEsol, and then, with r²SCAN, the best at each charge that the defect held. A relaxation stops, often at its first step in the second functional, once it is predicted to gain under 4 meV more in the first or 8 meV in the second, and that gain is counted. One that runs out of steps may have up to 50 meV left. The size correction (after Kumagai and Oba) uses a static permittivity of 9.3 to 10.4 by axis.", "Only the nearest neighbours are listed, so longer bonds may be left out.", "The remaining notes are on the crystal's structure and ground state.", "The gap of a halide in r²SCAN is typically 25 to 35% too narrow, by our tests."], "caution": "Some of these results are doubtful; see the notes after them.", "structure": {"cell": {"a": 7.791, "b": 11.025, "c": 3.864}, "sites": [["Li", "4e", 0.25, 0.25, 0], ["Mg", "2c", 0.5, 0, 0.5], ["Br", "4g", 0.2615, 0, 0], ["Br", "4j", 0, 0.2579, 0.5]], "relaxed_in": "r²SCAN", "starting_structure": "a calculated one from the Materials Project"}, "values": {"host_band_gap_eV": 5.8, "stable_charges": [1, -1], "transition_levels": [{"charges": "+1/-1", "above_valence_band_eV": 4.17, "below_conduction_band_eV": 1.63}]}, "ground_state": {"method": "r²SCAN", "program": "our DFT code", "energy_above_hull_meV_per_atom": 2, "magnetic_order": "none"}, "notes_on_the_results": {"notes": ["VASP then ran HSE06 on three of the defect's structures and on the perfect cell, with the atoms held. Those are the states that were stable in r²SCAN or might become so, and the hybrid hasn't tested any other charge. The valence-band top is the perfect cell's highest level, moved by r²SCAN's step from its k-point to the true top, and the gap of 5.8 eV is HSE06's by our DFT code.", "As the Fermi level rises through the gap, the defect's charge goes from +1 to −1. (+1/−1) lies 4.17 eV above the valence-band top and 1.63 eV below the conduction-band bottom. It takes more than one electron at once (negative U), and there the charge 0 lies 0.12 eV higher.", "Counting from the valence-band top, the study from r²SCAN's energies, in the same gap, has (+1/−1) at 4.27 eV.", "At a charge of +1, it has 6 Br at 2.52 Å, where Mg had 6 Br at 2.68 Å. At a charge of −1, it has 6 Br at 2.99 to 3.02 Å, where Mg had 6 Br at 2.68 Å.", "HSE06 often makes so wide a gap too narrow, by a few tenths of an eV or, in the widest, by over 2 eV, so levels may lie further from one edge or both than is given, and one just inside the true gap may be missed.", "The remaining notes are on the crystal's structure and ground state.", "Learned potentials relaxed some other structures of this formula and put them higher, and DFT didn't calculate them, so one may still be lower."], "on_the_method": {"known_error": "Twenty donors' levels were 0.13 eV from measured ones on average, but the eight deeper than 0.1 eV were 0.3 off and the worst 1.2."}}, "run_times": {"this_property": ["Our DFT code, r²SCAN single point (7 atoms, 54 k-points): 5 s on 4 vCPUs (Intel Xeon).", "Our DFT code, HSE06 single point with band energies (7 atoms, 45 k-points, bands at 1 k-point): 10 s on 16 vCPUs (Intel Xeon).", "Our DFT code, r²SCAN single point with band energies (7 atoms, 128 k-points, bands at 4 k-points): 6 s on 4 vCPUs (Intel Xeon).", "Our DFT code, r²SCAN DFPT Γ-point phonons, permittivity and Born charges with their ground state (7 atoms, 54 k-points, further k-points of its own for the field's response): 15 s on 16 vCPUs (AMD EPYC).", "pydefect, finite-size charge corrections, 12 runs: 2 to 3 s each on 4 vCPUs, summing to 26 s.", "Its runs, timed or not, include those on the perfect crystal, and the semilocal search for the defect's structures."]}}